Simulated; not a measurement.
{"formula": "CsNa8B21O36", "space_group": "I-4", "property": "point defect", "of": {"defect": "interstitial B"}, "method": {"name": "r²SCAN supercell at one k-point, searched from several starting structures in PBEsol, corrected for its size, and set against HSE06's band edges", "program": "VASP 6.6.1, with our DFT code for the band edges and the permittivity, and pydefect 0.10.1 for the correction"}, "notes": ["Charges from +3 to −3 were calculated, in a supercell of 132 atoms whose images lie 11.1 Å apart. There, at one mean-value k-point, away from Γ, VASP relaxed 16 defect structures with PBEsol, and then, with r²SCAN, the best at each charge that the defect held. A relaxation stops, often at its first step in the second functional, once it is predicted to gain under 4 meV more in the first or 8 meV in the second, and that gain is counted. One that runs out of steps may have up to 50 meV left. The size correction (after Kumagai and Oba) uses a static permittivity of 7.7 to 8.4 by axis.", "Each charge's spin was chosen at a k-point that splits degenerate levels, and in PBEsol unless another came close there, so a higher one may be the true one. Only its likeliest places were calculated, so a lower one may have been missed. Only the nearest neighbours are listed, so longer bonds may be left out.", "The remaining notes are on the crystal's structure and ground state.", "The gap in r²SCAN is typically 20 to 30% too narrow, by our tests."], "caution": "Some of these results are doubtful; see the notes after them.", "structure": {"cell": {"a": 15.045, "c": 6.599}, "sites": [["Cs", "2a", 0, 0, 0], ["Na", "8g", 0.1025, 0.3925, 0.9528], ["Na", "8g", 0.1734, 0.2119, 0.262], ["B", "2c", 0, 0.5, 0.25], ["B", "8g", 0.0177, 0.7851, 0.4811], ["B", "8g", 0.0463, 0.7374, 0.8413], ["B", "8g", 0.0878, 0.6135, 0.0722], ["B", "8g", 0.1044, 0.2131, 0.7226], ["B", "8g", 0.1182, 0.7688, 0.1728], ["O", "8g", 0.0258, 0.4225, 0.3735], ["O", "8g", 0.0414, 0.8021, 0.2892], ["O", "8g", 0.0501, 0.2436, 0.8709], ["O", "8g", 0.0559, 0.6407, 0.8878], ["O", "8g", 0.0708, 0.1952, 0.5305], ["O", "8g", 0.0722, 0.7503, 0.626], ["O", "8g", 0.1034, 0.7909, 0.9629], ["O", "8g", 0.1286, 0.6708, 0.2031], ["O", "8g", 0.193, 0.2024, 0.7541]], "relaxed_in": "r²SCAN", "starting_structure": "a calculated one from the Open Quantum Materials Database"}, "values": {"stable_charges": null, "transition_levels": null, "formation_energy_with_fermi_level_at_valence_band_top_eV": null, "formation_energy_with_fermi_level_in_mid_gap_eV": null}, "ground_state": {"method": "r²SCAN", "program": "our DFT code", "energy_above_hull_meV_per_atom": 0, "magnetic_order": "none"}, "notes_on_the_results": {"notes": ["The band edges are HSE06's, by our DFT code, 6.6 eV apart. Aligned by the mean electrostatic potential, HSE06's valence-band top lies 0.90 eV below r²SCAN's, and its conduction-band bottom 0.18 eV above r²SCAN's, whose gap is 5.48 eV with the supercell's settings. Unless it is said below, a deep level stays put while those edges move, so its depth changes by that edge's shift.", "The defect's levels aren't settled, since at a charge of +3 a run didn't finish or didn't settle.", "The study goes on without counting those runs of the defect, so none of the numbers below is settled. As the Fermi level rises through the gap, the defect's charge goes from +3 to +2, then +1, then 0, then −1, then −3. (+3/+2) lies 2.83 eV above the valence-band top and 3.73 eV below the conduction-band bottom. (+2/+1) lies 2.88 eV above the valence-band top and 3.67 eV below the conduction-band bottom. (+1/0) lies 3.80 eV above the valence-band top and 2.76 eV below the conduction-band bottom. (0/−1) lies 4.64 eV above the valence-band top and 1.91 eV below the conduction-band bottom. (−1/−3) lies 5.86 eV above the valence-band top and 0.69 eV below the conduction-band bottom. It takes more than one electron at once (negative U), and there the charge −2 lies 0.11 eV higher.", "At a charge of +3, it has 4 O at 1.42 to 1.59 Å, and one O atom has moved 1.2 Å off its site. At a charge of +2, with one unpaired electron and 74% of the atoms' spin on one B, it has 2 O at 1.33 to 1.40 Å, and one O atom has moved 1.0 Å towards it. At a charge of +1, it has 2 O at 1.38 to 1.43 Å and 1 B at 1.67 Å, and one Na atom has moved 0.7 Å away from it. At a charge of 0, with one unpaired electron and 60% of the atoms' spin on one B, it has 1 O at 1.35 Å, and one O atom has moved 0.8 Å off its site. At a charge of −1, it has 1 O at 1.44 Å and 1 B at 1.68 Å.", "Formation energy, not settled: 3.66 eV with the Fermi level in mid-gap (−5.33 eV at the valence-band top and 0.89 eV at the conduction-band bottom), under the conditions of growth that favour the defect most, with a chemical potential, counted from the element at 0 K, of −0.16 eV for B, in equilibrium with solid Na₂B₄O₇ from the Materials Project, solid Cs₂Na₂B₁₀O₁₇ from the Materials Project and solid B₆O from the Materials Project. Under the conditions that favour it least, it costs 4.86 eV more. Where the energy is below zero, the defect would form until it had moved the Fermi level.", "At a charge of +2 the defect can capture an electron from the conduction-band bottom, which frees 3.67 eV. Its luminescence isn't settled, since its levels aren't, so these numbers are only for information. The atoms then move, by 8.4 amu^½ Å in mass-weighted distance, and give 1.71 eV to phonons, so the emission peaks at 1.96 eV. Of that relaxation, 0.51 eV is the correction for the cell's size, mostly for the ions' polarisation beyond it. The motion and its forces are only those within the cell. By the forces that set off that motion, the phonons' mean energy is 91 meV, and so the Huang–Rhys factor is 19. That makes the band 0.93 eV wide at half its height in the cold, and 0.95 eV at 300 K. The two states' parabolas cross 0.56 eV up, which is the classical barrier to capture without light. Any error in HSE06's gap passes into these energies.", "At a charge of +3 at least one starting structure didn't settle, or rearranged the whole cell, and is left out."], "on_the_method": {"known_error": "This sort of defect wasn't checked systematically, but donors' levels deeper than 0.1 eV were 0.4 eV from measured ones on average, and anion vacancies' 0.6 eV; formation energies were 0.5 eV off for Schottky and Frenkel pairs, nearly all in halides, and a like calculation of neutral oxygen vacancies was 0.8 eV off."}}, "run_times": {"this_property": ["Our DFT code, r²SCAN single point (66 atoms, 24 k-points): 8 s on 16 vCPUs (AMD EPYC).", "Our DFT code, HSE06 single point (66 atoms, 3×3×3 k-mesh): 4.5 min on 32 vCPUs (Intel Xeon).", "Our DFT code, r²SCAN single point with band energies (66 atoms, 24 k-points, bands at 4 k-points): 14 s on 16 vCPUs (AMD EPYC).", "Our DFT code, r²SCAN DFPT Γ-point phonons, permittivity and Born charges with their ground state (66 atoms, 24 k-points): 1.9 h on 16 vCPUs (AMD EPYC).", "pydefect, finite-size charge corrections, 22 runs: 2 to 6 s each on 4 vCPUs, summing to 55 s.", "Its runs, timed or not, include those on the perfect crystal, and any on an element, but not those behind its hull of competing phases."]}}